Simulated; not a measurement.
{"material": "rutile TiO₂ with 1 Nd for Ti and 1 interstitial H in 16 formula units, in the lowest arrangement found, stress-free", "wanted": "its permittivity, soft modes and gap, as a capacitor's dielectric", "series": ["rutile TiO₂ with 1 M for Ti and 1 interstitial H in 16 formula units, in the lowest arrangement found, stress-free: M changes", "rutile TiO₂ with n times 1 Nd for Ti and 1 interstitial H, in the lowest arrangement found, stress-free: the share changes", "rutile TiO₂ with 1 Nd for Ti in 16 formula units, made neutral, in the lowest arrangement found, stress-free: what makes it neutral changes"], "method": "Plane-wave PAW DFT in VASP 6.6.1 (a patched build, r10), at 0 K and without spin, in a neutral periodic cell, Ti₁₅NdHO₃₂. It has a cutoff of 600 eV, mostly the GW potentials, a correction for Pulay stress, and 8 k-points, moved a quarter of a step off Γ. The 4f shell of Nd is held in the core. The learned potential PET-MAD relaxed all 10 distinct arrangements of the added and missing atoms. It then searched for distortions from 214 shaken starts, and PBEsol relaxed its lowest 6 minima and went on from the lowest. The arrangements had two searches, of which the second and longer favoured symmetric ones, and replaced the first only if PBEsol put it 3 meV per formula unit lower. Each functional relaxed the atoms and the lattice itself, and went on downhill wherever a vibration at Γ was unstable, alone or with a strain, whose stiffness was taken from the learned potential. So only distortions with this cell's period were tried. Force constants are by central differences: along all 144 directions in PBEsol, and along the soft and polar ones (19 in r²SCAN+rVV10 and 25 in the LDA) in the others, with PBEsol's between the rest. Optical permittivities and Born charges are by perturbation theory, which VASP doesn't have for meta-GGAs. So each permittivity that is labelled r²SCAN+rVV10 has that functional's structure and forces, but PBEsol's optical part and Born charges on that structure. For fields of 1 MV/cm, the atoms are relaxed at fixed strain under the field's forces on their zero-field Born charges, with the symmetry that the field leaves. Gaps are on a finer mesh through Γ. A hybrid's is for the r²SCAN+rVV10 structure, as PBEsol's gap there plus the hybrid's change from it on a coarse mesh. The dielectric-dependent hybrid is PBE0 with its share of exact exchange set to 1 over PBEsol's mean optical permittivity there.", "definitions": "Permittivities are relative and at fixed strain, for one domain with classical ions at 0 K, and have no part from moving walls, hopping defects or carriers. a, b and c are the conventional axes of the ideal rutile structure, as this cell deforms them. Where it shears them, values along a, b and c are along the three perpendicular directions that lie nearest to them. A mean is a third of the trace. A numerical range is for every force constant being 0.1 eV/Å² stiffer or softer, and a permittivity is given as over a value where a direction that carries a dipole is too flat to resolve. The permittivity between two fields is the change in electric displacement over the change in field, each applied to the relaxed cell. An axis's soft mode is the lowest transverse vibration that gives at least a tenth of the ions' permittivity along it, or else the one that gives most. Where several give about a tenth, a slight change in the forces can change which that is. A negative frequency is an imaginary one. A polar distortion is one that allows a polarisation which the ions on their ideal sites wouldn't, and may be only a dopant's off-centring. Shifts are from the nearest ideal sites, less the anions' mean shift. Their polarisation has no part from the electrons, and includes that of the atoms that move around a dopant or vacancy, which isn't ferroelectricity. Space groups hold within 0.012 Å, and coordinations are Hoppe's effective ones. A cell's framework is the bonds of the cations on Ti's sites, up to 1.3 times each one's mean length. The cell counts as its phase while it keeps most of the ideal framework's bonds, gains few others, and keeps roughly its shape, so it may be tilted, distorted, or rebuilt around a dopant.", "known_errors": ["Against measurements, where the first method is judged by marks that were set beforehand. In these checks alone, a cell with any polar distortion counts as having a 1/ε of 0, since none of the measured crystals is ferroelectric.", "1/ε of rutile, anatase, SnO₂ and GeO₂ at room temperature, in r²SCAN+rVV10, PBEsol and the LDA: 7 values are off by a mean 27%, 31% and 21%, or with signs −23%, −31% and −19% (mark 20%). That misses.", "1/ε of rutile, titanates and BaZrO₃ under 50 K, in r²SCAN+rVV10, PBEsol and the LDA: 6 values are off by a mean 32%, 49% and 31%, or with signs −27%, −49% and −2.7% (mark 20%). That misses.", "1/ε between undoped oxides or their axes, in r²SCAN+rVV10, PBEsol and the LDA: 20 changes are off by 23%, 24% and 26% of their mean size (mark 50%); the sign is right in 20, 20 and 20 of 20 (mark 80%). That passes. Scored again afterwards, with each polar cell's own permittivity: 20 changes are off by 24%, 26% and 26% of their mean size; the sign is right in 20, 19 and 20 of 20.", "1/ε with doping or alloying, in rutile, perovskites and MgO, where Al in rutile has only a sign, in r²SCAN+rVV10, PBEsol and the LDA: 7 changes are off by 132%, 122% and 136% of their mean size (mark 50%); the sign is right in 8, 5 and 7 of 10 (mark 80%). That misses. Scored again afterwards, with each polar cell's own permittivity: 7 changes are off by 62%, 72% and 63% of their mean size; the sign is right in 8, 6 and 7 of 10.", "SrTiO₃'s permittivity between ±1 MV/cm at room temperature, from a fit that is probably extrapolated, and which of two directions in rutile a field lowers more, in r²SCAN+rVV10, PBEsol and the LDA: 1 value is off by 39%, 54% and 17%, or with signs 39%, 54% and 17% (mark 30%); the sign is right in 1, 1 and 1 of 1 (mark 100%). That misses.", "Undoped oxides' soft modes at room temperature, in r²SCAN+rVV10, PBEsol and the LDA: 11 values are off by a mean 17%, 27% and 15%, or with signs −14%, −27% and −9% (mark 15%). That misses.", "Undoped oxides' lattice constants at room temperature, in r²SCAN+rVV10, PBEsol and the LDA: 12 values are off by a mean 0.2%, 0.3% and 1.2%, or with signs −0.2%, −0.3% and −1.2% (mark 0.5%). That passes.", "Undoped oxides' optical permittivity, which for the first method is PBEsol's on its structure, in r²SCAN+rVV10, PBEsol and the LDA: 7 values are off by a mean 15%, 16% and 15%, or with signs 15%, 16% and 15% (mark 10%). That misses.", "Undoped oxides' gaps, mostly optical ones, in HSE06, the dielectric-dependent hybrid, r²SCAN+rVV10, PBEsol and the LDA: 18 values are off by a mean 8%, 6%, 29%, 42% and 40%, or with signs −2.6%, 3.0%, −29%, −42% and −40% (mark 10%); 11 changes are off by 38%, 20%, 38%, 48% and 43% of their mean size (mark 50%); the sign is right in 10, 11, 10, 9 and 10 of 11 (mark 80%). That passes.", "Undoped rutile TiO₂ is much too soft here. Its permittivity in r²SCAN+rVV10 is about 270 along a and 440 along c, against a measured 90 and 167 at room temperature, and 115 and 251 at 4 K (Samara and Peercy). So it probably turns polar too readily with strain or dopants. In PBEsol even the stress-free crystal distorts, by its vibration at (½, ½, ¼), which the real one doesn't.", "A ferroelectric cell's permittivity is that of one frozen domain. So a dopant or strain that makes it more polar can lower it here, and yet raise it at room temperature, by bringing the Curie point nearer. No such permittivity has a check against measurements.", "A finer k-mesh moved a soft mode's force constant by up to 0.1 eV/Å² in rutile, anatase and SrTiO₃, which is about 3% of a permittivity of 100, and 30% of one of 1,000. Equivalent axes can differ by as much. Four cases were repeated whole on finer meshes, which moved their gaps by under 1%.", "In the first 63 repeats in Quantum ESPRESSO, with other potentials, PBEsol's 1/ε differed by a median 3%. Soft crystals differed more: KTaO₃'s permittivity was about 330 here and 2,500 there, and BaO's 109 and 75.", "A doped cell is one arrangement, and not an average over them. So the arrangement, and the cell's shape, can decide the sign of a change, and of a trend with the share.", "The learned potential slightly favours polar forms. Of the first 135 cells that were searched again from another seed, two ended lower, by 1 and 4 meV per formula unit. "], "doubts": ["Some of these results are doubtful; see the notes after them."], "static_permittivity_along_a_b_c": {"r²SCAN+rVV10": [119, 137, 197], "PBEsol": [126, 160, 267], "LDA": [111, 128, 201]}, "mean_static_permittivity": {"r²SCAN+rVV10": 151, "PBEsol": 184, "LDA": 147}, "principal_static_permittivities": {"r²SCAN+rVV10": [101, 153, 200], "PBEsol": [109, 175, 269], "LDA": [100, 139, 201]}, "optical_permittivity_along_a_b_c": {"PBEsol on the r²SCAN+rVV10 structure": [6.82, 6.79, 7.93], "PBEsol": [6.78, 6.74, 7.86], "LDA": [6.96, 6.95, 8.07]}, "along c (the most polarisable axis in PBEsol)": {"static_permittivity's_numerical_range": {"r²SCAN+rVV10": [184, 213], "PBEsol": [237, 313], "LDA": [190, 214]}, "permittivity_between_fields_of_±1_MV_per_cm": {"r²SCAN+rVV10": 265, "PBEsol": 326, "LDA": 232}, "polarisation_gained_in_each_field_uC_per_cm2": {"r²SCAN+rVV10": [14.54, 32.24], "PBEsol": [15.91, 41.61], "LDA": [14.24, 26.59]}, "energy_stored_in_each_field_J_per_cm3": {"r²SCAN+rVV10": [6.76, 12.7], "PBEsol": [6.95, 16.4], "LDA": [6.64, 12.22]}}, "soft_mode_along_a_b_c_per_cm": {"r²SCAN+rVV10": [113, 54, 72], "PBEsol": [108, 46, 46], "LDA": [158, 58, 86]}, "its_share_of_the_ions'_permittivity": {"r²SCAN+rVV10": [0.12, 0.18, 0.15], "PBEsol": [0.11, 0.2, 0.15], "LDA": [0.1, 0.12, 0.2]}, "the_cell's_lowest_and_highest_optical_vibration_per_cm": {"PBEsol": [46, 3114]}, "gap_eV": {"r²SCAN+rVV10": 2.32, "PBEsol": 1.98, "LDA": 1.94, "HSE06": 3.51, "dielectric-dependent hybrid": 3.21}, "dielectric-dependent_hybrid's_share_of_exact_exchange": 0.139, "space_group": {"r²SCAN+rVV10": "P1, whose arrangement is itself polar", "PBEsol": "P1, whose arrangement is itself polar", "LDA": "P1, whose arrangement is itself polar"}, "a_b_c_A": {"r²SCAN+rVV10": [4.59, 4.665, 3.009], "PBEsol": [4.595, 4.672, 3.0], "LDA": [4.539, 4.631, 2.976]}, "angles_deg": {"r²SCAN+rVV10": [90.0, 90.0, 91.0], "PBEsol": [90.0, 90.0, 91.0], "LDA": [90.0, 90.0, 90.8]}, "volume_per_formula_unit_A3": {"r²SCAN+rVV10": 32.22, "PBEsol": 32.19, "LDA": 31.27}, "mean_polar_shift_of_Ti_along_a_b_c_A": {"r²SCAN+rVV10": [-0.006, 0.03, 0.033], "PBEsol": [-0.009, 0.032, 0.046], "LDA": [-0.004, 0.026, 0.024]}, "polarisation_of_the_ions'_shifts_by_formal_charges_uC_per_cm2": {"r²SCAN+rVV10": 11.0, "PBEsol": 13.0, "LDA": 10.4}, "what_explains_them_in_r²SCAN+rVV10": {"by_element": {"Ti": {"mean_bond_A": 1.95, "shortest_bond_A": 1.821, "coordination": 5.7, "largest_shift_A": 0.22, "mean_PBEsol_born_charge_along_a_b_c_e": [5.92, 5.92, 7.13]}, "Nd": {"mean_bond_A": 2.29, "shortest_bond_A": 2.22, "coordination": 6.1, "largest_shift_A": 0.41, "mean_PBEsol_born_charge_along_a_b_c_e": [4.38, 4.34, 4.86]}, "O": {"largest_shift_A": 0.53, "mean_PBEsol_born_charge_along_a_b_c_e": [-2.94, -2.93, -3.51]}, "H": {"mean_bond_A": 0.984, "shortest_bond_A": 0.984, "coordination": 1.0, "largest_shift_A": 0.28, "mean_PBEsol_born_charge_along_a_b_c_e": [0.89, 0.52, 0.41]}}, "framework's_bonds": {"ideal": 96, "lost": 0, "new": 2}, "valence_edge": {"over_the_mean_potential_at_the_oxygen_cores_eV": 122.67, "elements'_shares": {"O": 0.98}}, "conduction_edge": {"over_the_mean_potential_at_the_oxygen_cores_eV": 124.99, "elements'_shares": {"Ti": 0.94, "O": 0.05}}}, "changes": {"from": "rutile TiO₂, stress-free", "1000 over the mean static permittivity": {"r²SCAN+rVV10": 3.5, "PBEsol": 3.3, "LDA": 2.7, "methods_agree_on_the_sign": "yes"}, "the permittivity between fields of ±1 MV/cm along the most polarisable axis": {"r²SCAN+rVV10": -39.0, "PBEsol": -89.0, "LDA": -40.0, "methods_agree_on_the_sign": "yes"}, "the gap, in eV": {"r²SCAN+rVV10": 0.11, "PBEsol": 0.11, "LDA": 0.1, "HSE06": 0.11, "dielectric-dependent hybrid": 0.21, "methods_agree_on_the_sign": "yes"}}, "r²SCAN+rVV10_structure": {"cell_A": [[4.552, 4.626, 6.019], [4.551, 4.626, -6.018], [-4.63, 4.704, -6.019]], "fractional_positions": {"Ti": "0.1303 0.3692 0.0178; 0.0083 0.9842 0.0084; 0.3687 0.1132 0.0055; 0.1331 0.8844 0.4968; 0.0174 0.4930 0.5250; 0.3760 0.6271 0.5141; 0.2742 0.2427 0.5231; 0.5087 0.0134 0.4945; 0.8812 0.1225 0.4942; 0.2410 0.7504 0.9789; 0.6325 0.8674 0.0099; 0.4948 0.4876 0.9982; 0.8483 0.6266 0.9736; 0.7561 0.2292 0.0120; 0.7492 0.7642 0.4884", "Nd": "0.6533 0.4066 0.4975", "O": "0.1025 0.1001 0.4945; 0.2282 0.2730 0.7021; 0.4768 0.0291 0.6963; 0.0426 0.4964 0.2943; 0.0839 0.5994 0.9813; 0.2845 0.2306 0.3061; 0.1550 0.1422 0.0112; 0.3300 0.3535 0.9839; 0.5975 0.0868 0.0065; 0.0233 0.9746 0.8043; 0.2716 0.7300 0.7940; 0.1479 0.6530 0.5072; 0.3422 0.8585 0.4955; 0.5263 0.4699 0.8067; 0.2075 0.7640 0.1958; 0.3904 0.4100 0.5097; 0.5672 0.6538 0.4894; 0.7886 0.2037 0.8356; 0.4459 0.5337 0.1631; 0.6675 0.1355 0.5045; 0.8922 0.3355 0.4816; 0.7106 0.2726 0.1934; 0.9723 0.0183 0.2051; 0.7199 0.7813 0.6941; 0.9466 0.5143 0.6858; 0.5281 0.9873 0.2986; 0.3964 0.8996 0.0020; 0.7657 0.7098 0.3094; 0.6487 0.6479 0.0007; 0.8395 0.8436 0.0007; 0.9016 0.3958 0.0097; 0.9054 0.8964 0.5028", "H": "0.1068 0.5819 0.2681"}}, "notes_on_the_results": {"doubts": ["The rutile cell is partly rebuilt, since its framework has 2 bonds that the ideal phase lacks.", "In r²SCAN+rVV10, PBEsol and the LDA a field of 1 MV/cm seems to switch the cell to another polarisation or form, which may even lie slightly lower, so the permittivity between the fields includes that jump, and may not be reversible.", "In r²SCAN+rVV10, PBEsol and the LDA the cell is polar, so its permittivity may be a frozen ferroelectric's, and far from that at room temperature."]}, "run_times": ["a search with the learned potential PET-MAD, 2 runs (49 atoms): 260 to 261 s each on 16 vCPUs (Intel Xeon).", "a search with the learned potential PET-MAD, 2 runs (49 atoms): 386 to 530 s each on 32 vCPUs (AMD EPYC).", "PBEsol relaxation in VASP, 17 runs (49 atoms): 306 to 1,324 s each on 32 vCPUs (AMD EPYC, Intel Xeon).", "PBEsol forces on displaced atoms in VASP, 32 runs (49 atoms): 1,248 to 2,962 s each on 32 vCPUs (AMD EPYC, Intel Xeon).", "r²SCAN+rVV10 relaxation in VASP, 3 runs (49 atoms): 972 to 1,869 s each on 32 vCPUs (AMD EPYC).", "PBEsol permittivity and Born charges by perturbation theory in VASP, 3 runs (49 atoms): 2,208 to 2,432 s each on 32 vCPUs (AMD EPYC).", "r²SCAN+rVV10 forces on displaced atoms in VASP, 15 runs (49 atoms): 1,057 to 2,025 s each on 32 vCPUs (AMD EPYC, Intel Xeon).", "r²SCAN+rVV10 relaxation under constant forces in VASP, 8 runs (49 atoms): 1,620 to 4,435 s each on 32 vCPUs (AMD EPYC, Intel Xeon).", "r²SCAN+rVV10 levels on a fine mesh in VASP (49 atoms): 1,285 s on 32 vCPUs (AMD EPYC).", "PBEsol relaxation under constant forces in VASP, 4 runs (49 atoms): 590 to 1,293 s each on 32 vCPUs (AMD EPYC, Intel Xeon).", "PBEsol levels on a fine mesh in VASP, 3 runs (49 atoms): 515 to 977 s each on 32 vCPUs (AMD EPYC, Intel Xeon).", "LDA relaxation in VASP, 2 runs (49 atoms): 540 to 1,164 s each on 32 vCPUs (AMD EPYC, Intel Xeon).", "LDA forces on displaced atoms in VASP, 11 runs (49 atoms): 175 to 2,191 s each on 32 vCPUs (AMD EPYC, Intel Xeon).", "LDA permittivity and Born charges by perturbation theory in VASP (49 atoms): 2,278 s on 32 vCPUs (AMD EPYC).", "LDA relaxation under constant forces in VASP, 3 runs (49 atoms): 544 to 1,296 s each on 32 vCPUs (AMD EPYC, Intel Xeon).", "LDA levels on a fine mesh in VASP (49 atoms): 1,046 s on 32 vCPUs (AMD EPYC).", "HSE06 single point in VASP, 2 runs (49 atoms): 1,573 to 2,002 s each on 32 vCPUs (AMD EPYC, Intel Xeon).", "dielectric-dependent hybrid single point in VASP (49 atoms): 1,541 s on 32 vCPUs (Intel Xeon)."]}